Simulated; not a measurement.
{"formula": "C12H18N2O2", "space_group": "C2/c", "property": "electric field gradients and quadrupole couplings", "method": {"name": "r²SCAN+rVV10", "program": "dft", "known_error": "In our tests on 74 crystals, 83 quadrupole couplings of various elements lay typically 10% from the measured ones, and within 25% four times in five, though small ones can be far off."}, "notes": ["The gradients are for atoms at rest. Vzz is the tensor's principal value of largest size. A coupling is the size of eQVzz/h, for the isotope's tabulated quadrupole moment Q (Stone, IAEA, INDC(NDS)-0833, 2021). A site's number counts its element's sites in the structure's order.", "Our tests had no ²H, and no ¹⁴N in a molecule. Where water or a CH₃, NH₃ or NH₄ group turns, a measured coupling is an average, and can be far smaller.", "The remaining notes are on the crystal's structure and ground state.", "In a crystal of molecules, the gap in r²SCAN+rVV10 was typically 35 to 45% narrower than by G₀W₀ in our tests."], "values": {"sites": {"C1": {"Vzz_1e21_V_per_m2": 2.2, "asymmetry": 0.48}, "C2": {"Vzz_1e21_V_per_m2": -3.11, "asymmetry": 0.1}, "C3": {"Vzz_1e21_V_per_m2": 2.01, "asymmetry": 0.25}, "C4": {"Vzz_1e21_V_per_m2": 2.45, "asymmetry": 0.52}, "C5": {"Vzz_1e21_V_per_m2": 2.32, "asymmetry": 0.55}, "C6": {"Vzz_1e21_V_per_m2": 1.81, "asymmetry": 0.31}, "H1": {"Vzz_1e21_V_per_m2": 2.69, "asymmetry": 0.06, "isotope": "2H", "quadrupole_coupling_size_MHz": 0.186, "highest_NQR_line_MHz": 0.142}, "H2": {"Vzz_1e21_V_per_m2": 2.68, "asymmetry": 0.05, "isotope": "2H", "quadrupole_coupling_size_MHz": 0.185, "highest_NQR_line_MHz": 0.141}, "H3": {"Vzz_1e21_V_per_m2": 2.72, "asymmetry": 0.05, "isotope": "2H", "quadrupole_coupling_size_MHz": 0.188, "highest_NQR_line_MHz": 0.143}, "H4": {"Vzz_1e21_V_per_m2": 2.92, "asymmetry": 0.07, "isotope": "2H", "quadrupole_coupling_size_MHz": 0.202, "highest_NQR_line_MHz": 0.155}, "H5": {"Vzz_1e21_V_per_m2": 2.72, "asymmetry": 0.05, "isotope": "2H", "quadrupole_coupling_size_MHz": 0.188, "highest_NQR_line_MHz": 0.143}, "H6": {"Vzz_1e21_V_per_m2": 2.67, "asymmetry": 0.05, "isotope": "2H", "quadrupole_coupling_size_MHz": 0.184, "highest_NQR_line_MHz": 0.141}, "H7": {"Vzz_1e21_V_per_m2": 2.71, "asymmetry": 0.06, "isotope": "2H", "quadrupole_coupling_size_MHz": 0.188, "highest_NQR_line_MHz": 0.144}, "H8": {"Vzz_1e21_V_per_m2": 2.1, "asymmetry": 0.21, "isotope": "2H", "quadrupole_coupling_size_MHz": 0.145, "highest_NQR_line_MHz": 0.117}, "H9": {"Vzz_1e21_V_per_m2": 2.93, "asymmetry": 0.08, "isotope": "2H", "quadrupole_coupling_size_MHz": 0.202, "highest_NQR_line_MHz": 0.156}, "O": {"Vzz_1e21_V_per_m2": 14.8, "asymmetry": 0.6, "isotope": "17O", "quadrupole_coupling_size_MHz": 9.16, "highest_NQR_line_MHz": 2.59}, "N": {"Vzz_1e21_V_per_m2": -9.27, "asymmetry": 0.03, "Vzz_axis": "at 69° to its shortest bond (to C)", "isotope": "14N", "quadrupole_coupling_size_MHz": 4.58, "highest_NQR_line_MHz": 3.47}}}, "structure": {"cell": {"a": 11.768, "b": 9.195, "c": 11.289, "beta": 119.62}, "sites": [["C", "8f", 0.0443, 0.066, 0.151], ["C", "8f", 0.0628, 0.3461, 0.6711], ["C", "8f", 0.0733, 0.348, 0.8911], ["C", "8f", 0.0742, 0.2872, 0.2756], ["C", "8f", 0.1009, 0.0559, 0.3859], ["C", "8f", 0.1353, 0.3466, 0.8135], ["H", "8f", 0.0538, 0.1319, 0.0759], ["H", "8f", 0.0858, 0.0416, 0.6558], ["H", "8f", 0.0962, 0.3477, 0.206], ["H", "8f", 0.1303, 0.354, 1.0014], ["H", "8f", 0.1277, 0.3361, 0.3765], ["H", "8f", 0.1301, 0.0568, 0.8857], ["H", "8f", 0.1645, 0.1031, 0.4861], ["H", "8f", 0.2177, 0.3542, 0.6485], ["H", "8f", 0.2411, 0.3487, 0.8639], ["O", "8f", 0.1189, 0.3452, 0.5914], ["N", "8f", 0.1211, 0.1365, 0.2848]], "relaxed_in": "r²SCAN+rVV10", "starting_structure": "a measured one from the Crystallography Open Database"}, "ground_state": {"method": "r²SCAN+rVV10", "program": "dft", "energy_above_hull_meV_per_atom": 166, "magnetic_order": "none"}, "notes_on_the_results": {"notes": ["Among the atoms of N, Vzz lies along 2 different directions.", "By Löwdin's projections, N's p orbital along the axis of Vzz holds 1.60 electrons, and the two across it 1.14 each on average. These counts move charge from anions to cations, so they compare only between sites with like neighbours, and to about 0.03 electron. In our tests such counts followed large changes of a gradient, but not always those of about 10%.", "The remaining notes are on the crystal's structure and ground state.", "Its volume ends 7% smaller than in the measured structure from which it began. The calculation leaves out thermal and zero-point expansion."]}, "run_times": {"this_property": ["r²SCAN+rVV10 single point with electric field gradients (68 atoms, 75 k-points): 25 s on 16 vCPUs (Intel Xeon).", "r²SCAN+rVV10 single point (68 atoms, 75 k-points): 38 s on 16 vCPUs (Intel Xeon).", "Together these used 17 vCPU-minutes."]}}